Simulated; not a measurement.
{"material": "amorphous Si₇₃Y₁₁Al₁₀Mg₆ oxynitride with 20% N", "nominal_atomic_percent": {"Al": 3.75, "Mg": 2.25, "N": 12.5, "O": 50.02, "Si": 27.36, "Y": 4.12}, "how_its_cells_were_made": "The learned potential PET-MAD-S 1.6 cooled 6 melts of about 100 atoms (starting temperature 3700 to 4200 K) at 82 to 92 K/ps, with its pressure corrected to DFT's, to 45% of their starting temperature, and then to 300 K in a few ps. VASP, in r²SCAN+rVV10 without spin, then relaxed each glass's atoms and volume at 0 K. Springs kept the hot anions from pairing. So fast a quench leaves more disorder than a real glass has, and the composition may really crystallise or unmix.", "cell": "Number 3 of 6. One cell's values scatter about the glass's.", "atoms_in_the_cell": {"Al": 4, "Mg": 2, "N": 12, "O": 50, "Si": 27, "Y": 4}, "structure": {"method": "A learned potential's quench, last relaxed in r²SCAN+rVV10 by our DFT code.", "cubic_cell_side_angstrom": 10.763, "positions_angstrom": {"Al": [[0.76, 5.0, 6.25], [1.14, 10.37, 4.22], [1.46, 7.18, 3.45], [3.83, 0.67, 5.18]], "Mg": [[7.23, 4.81, 5.21], [5.94, 10.03, 5.68]], "N": [[9.53, 2.5, 2.43], [9.05, 6.44, 9.06], [9.66, 0.27, 0.75], [3.78, 9.91, 9.56], [5.91, 8.04, 10.24], [7.4, 2.99, 4.16], [6.83, 8.38, 5.49], [9.55, 7.94, 6.96], [5.77, 6.01, 4.32], [4.81, 2.13, 4.78], [3.61, 7.43, 0.55], [8.34, 6.76, 4.53]], "O": [[3.66, 6.54, 6.04], [5.31, 3.45, 10.58], [1.01, 1.15, 7.19], [6.18, 10.22, 8.47], [1.38, 6.88, 1.69], [10.29, 7.97, 10.34], [7.48, 3.7, 1.43], [4.42, 10.08, 4.23], [1.85, 5.62, 7.59], [2.64, 4.59, 1.22], [2.07, 0.97, 4.97], [0.02, 9.65, 8.18], [6.88, 0.91, 6.09], [7.61, 6.06, 6.93], [0.56, 3.73, 9.07], [0.99, 3.88, 3.15], [8.31, 3.94, 8.69], [1.29, 0.47, 9.69], [1.77, 8.95, 3.43], [7.05, 10.14, 0.29], [2.34, 10.06, 1.06], [10.52, 2.29, 4.93], [5.93, 5.74, 0.91], [9.63, 1.34, 8.62], [7.31, 1.14, 2.05], [10.37, 7.51, 3.06], [0.93, 2.3, 1.1], [9.9, 4.93, 6.8], [3.02, 2.42, 2.74], [3.26, 6.94, 3.56], [7.74, 1.8, 10.29], [5.16, 3.69, 2.45], [4.88, 1.66, 8.68], [8.29, 9.1, 9.02], [1.84, 5.9, 10.0], [6.64, 3.38, 6.57], [0.61, 6.22, 4.86], [9.55, 4.72, 3.9], [6.27, 7.93, 2.48], [0.12, 9.81, 5.46], [1.64, 3.51, 6.1], [3.71, 7.44, 8.49], [3.22, 3.75, 9.05], [8.15, 7.18, 0.82], [0.4, 0.27, 2.83], [3.55, 4.49, 4.34], [3.37, 1.59, 10.72], [9.94, 5.17, 0.57], [4.22, 10.7, 6.8], [1.64, 8.1, 6.85]], "Si": [[6.52, 7.23, 0.93], [2.77, 7.01, 7.27], [4.16, 2.66, 9.79], [1.09, 2.05, 5.86], [1.84, 4.63, 9.01], [6.86, 9.33, 9.69], [6.72, 7.35, 4.09], [4.18, 8.14, 9.92], [8.11, 7.46, 6.11], [8.73, 5.27, 7.88], [2.46, 6.2, 0.7], [6.43, 2.3, 5.34], [2.67, 0.12, 10.48], [1.93, 3.32, 1.96], [4.19, 3.18, 3.62], [9.85, 6.32, 4.01], [7.99, 0.65, 0.63], [0.22, 0.54, 8.47], [0.19, 8.86, 6.71], [4.64, 0.04, 8.36], [7.8, 2.58, 2.63], [10.5, 1.28, 1.77], [9.49, 8.07, 8.75], [4.14, 5.98, 4.57], [5.95, 4.15, 1.14], [9.38, 6.51, 10.72], [10.32, 3.33, 3.66]], "Y": [[3.84, 8.88, 2.51], [0.28, 9.09, 1.42], [7.48, 1.94, 8.08], [9.64, 3.22, 10.35]]}}, "density": {"method": "The volume that VASP's r²SCAN+rVV10 gave after the learned potential's quench.", "known_error": "It was 4% from the measured density (root mean square) in 45 oxide glasses and dense films.", "g_per_cm3": 2.98}, "thermal_conductivity": {"method": "Calculated by the harmonic theory of Allen and Feldman, in r²SCAN+rVV10 without spin, by our plane-wave PAW DFT code. That relaxed the cell's atoms again at its volume, to 0.003 eV/Å, and found its force constants by perturbation theory, at 500 eV and Γ. They were interpolated to 4×4×4 wavevectors, with the long-ranged forces of the Born charges. A mode's diffusivity sums its couplings to the others by the heat flux, and we gave that sum's delta function a Gaussian's standard deviation of 1.5 meV, which is four spacings of the lower half of the modes. The modes have Bose–Einstein statistics, and the structure is frozen at every temperature. Anharmonicity, the long free paths of sound waves, any electrons' heat and a film's interfaces are left out.", "known_error": "It usually reads low, and it failed its check on films. For about 55 bulk oxide glasses at room temperature, it gave a median 0.8 of the measured value, and 0.65 to 1.1 for eight in ten. About a quarter of those were measured as diffusivities, which we multiplied by our own heat capacities. For 19 oxide and nitride films the median was 0.8 too, but that range was 0.5 to 1.6, and it predicted the changes between one laboratory's films no better than assuming none. In–Zn and In–Ga–Zn oxides read 0.45 to 0.75, and no oxide of Hf or Zr could be checked. Other temperatures are nearly unchecked, and the cold values can be much lower still, as Si₃N₄'s was at 100 K.", "at_300_k_w_per_m_k": 1.02, "along_x_y_and_z_at_300_k_w_per_m_k": [0.972, 1.04, 1.04], "by_temperature_w_per_m_k": {"100 K": 0.452, "150 K": 0.665, "200 K": 0.82, "250 K": 0.933, "300 K": 1.02, "400 K": 1.13, "500 K": 1.2, "600 K": 1.24}}, "dielectric_response": {"method": "Perturbation theory in r²SCAN+rVV10 by our DFT code, on a shifted 2×2×2 mesh, with the ions' part from the harmonic modes at Γ. One soft mode can dominate that part in a cell.", "known_error": "These weren't themselves checked against measurements. In 356 oxide cells both constants were a median 2% above those of a method in VASP, whose static constant erred by about 25% against measured oxides. That one was 1.6 to 1.8 times too high for five of nine films with much La or Zr, and only 0.4 to 0.6 of the four highest measured constants, those of Nb₂O₅, SrTa₂O₆, LaLuO₃ and a bismuth borate.", "electronic_dielectric_constant": 2.85, "static_dielectric_constant": 7.43, "mean_born_charges_e": {"Al": 2.81, "Mg": 2.0, "N": -2.13, "O": -1.85, "Si": 3.26, "Y": 3.68}}, "run_times": ["r²SCAN+rVV10 relaxation, perturbation theory with a field and Allen–Feldman sums in our DFT code (99 atoms): 398 s on 16 vCPUs (AMD EPYC)."]}